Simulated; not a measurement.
{"conductor": "Rh (fcc)", "boundary": "Σ7 (321)[-111] symmetric tilt boundary", "disorientation_deg": 38.2, "guest": "B", "series": ["The resistance that guests add to the Σ7 (321)[-111] symmetric tilt boundary of Rh (fcc)", "The resistance that B adds to conductors' grain boundaries"], "method": "Landauer transmission at zero bias between two semi-infinite perfect crystals, from plane-wave PAW DFT in our DFT code, in r²SCAN, PBEsol and LAK (the meta-GGA of Lebeda, Aschebrock and Kümmel), all on one structure. The junction's potential comes from a slab of 97 atoms, with about 15 Å or more of each crystal, k-points that span 38 Å or more, a Gaussian smearing of 0.1 eV and no search for lower electronic states. Each crystal's potential comes from a bulk run of its own. The plane waves fade out smoothly around 450 eV in r²SCAN, 360 eV in PBEsol and 570 eV in LAK. The conductance per area, G, is averaged over the electrons' energies at 300 K, with the atoms at rest, and is summed over 487 inequivalent k-points in r²SCAN, which the program refined. With G₁ and G₂ the perfect crystals' ballistic conductances, the specific resistance is 1/G − (1/G₁ + 1/G₂)/2, a formula that takes the arriving electrons' directions to be randomised. 1 fΩ m² is 10⁻¹⁵ Ω m². Those sizes and methods are of the cell with 3.7 guests per nm². The clean boundary has the same cutoffs, in its own repeat.", "structure_found_by": "The clean boundary is flat, ordered and at 0 K. 1,778 trials on interatomic potentials, ranked by the learned potential PET-MAD, proposed its forms. r²SCAN relaxed the best in a periodic bicrystal, whose boundaries are about 12 Å apart, and this is the lowest that ended soundly, or the simplest that ties with it. It was then set between two perfect crystals at r²SCAN's lattice, which were held at the offset of that bicrystal's grains, and r²SCAN relaxed the 19 Å between them again, in a slab with about 7 Å or more of each. At 1.23 guests per nm², a learned potential proposed the guest's sites, r²SCAN relaxed 8 of them, and the lowest sound one was taken. Each denser cell starts from that site in a smaller repeat, with no new search, so it needn't be the lowest form at its coverage, and whether it would form wasn't calculated. Every cell was relaxed as a bicrystal with guests at one of its two boundaries, whose grains could part and slide, and then between perfect crystals as the clean one was. The guests are an ordered array, and not a random one. The dilute guest had no moment over 0.1 μB, so no cell has spin.", "tests": "On 15 ordered grain boundaries in 11 conductors, 25 Å of each crystal in the slab changed the resistance by at most 0.5%. Relaxing a region about 10 Å thicker around each of those boundaries changed its resistance by at most 2%. As a second code, SIESTA with TBtrans repeated 200 of our smaller ordered boundaries in PBEsol, on the same structures and by the same formula. Of those, 95 had a guest, and 183 were drawn at random. It gave no result on 2 more. Our DFT code's whole resistance differed from SIESTA's by a median 1.3%, and by at most 20%. In seven null tests, in which the guest was the host's own atom in a shaken supercell, the resistance came within 1.5% of the clean boundary's, and our margin for a real change is twice that. Without the refined run, what the guests add in the main method moved by a median 0.2% of the clean boundary's resistance, and by at most 3%, in 51 cells of 19 cases. A null test at copper's coherent twin was then 3.6% off, so without that run the margin is 7% at a boundary that reflects under a tenth.", "lab_check": "We found no usable measurement of what a known amount of an impurity adds to a boundary's resistance. On elemental metals' clean boundaries this method missed its lab check, as in earlier studies, since real polycrystals resisted up to several times as much.", "the_dilute_site": {"about": "In r²SCAN, PBEsol and RPBE, on r²SCAN's structures, scaled to each method's lattice, at a fixed length and at 0 K. A negative energy favours the boundary over the guest's lowest site in the bulk. In 20 tests, twice the area moved such an energy by about 0.04 eV on average (3 to 6% of the mean size), and by 0.2 eV at most. The lab check above isn't of these energies.", "sort": "an added atom", "distance_from_the_boundary's_plane_A": 0.5, "segregation_energy_eV": {"r²SCAN": -1.07, "PBEsol": -1.3, "RPBE": -0.93}}, "by_coverage": [{"guests_per_nm2": 1.23, "guests'_spacing_along_their_rows_and_between_those_A": [8.5, 9.6], "doubts": ["Some of these results are doubtful; see the notes after them."], "results": {"r²SCAN": {"specific_resistance_fOhm_m2": 0.495, "conductance_per_fOhm_m2": 1.077, "perfect_crystal's_ballistic_conductance_per_fOhm_m2": 2.31, "percent_of_channels_reflected": 53.4, "program's_estimate_of_the_k_sum's_error_in_the_conductance_percent": 0.9}, "PBEsol": {"specific_resistance_fOhm_m2": 0.498, "conductance_per_fOhm_m2": 1.071, "perfect_crystal's_ballistic_conductance_per_fOhm_m2": 2.3, "percent_of_channels_reflected": 53.3, "program's_estimate_of_the_k_sum's_error_in_the_conductance_percent": 0.8}, "LAK": {"specific_resistance_fOhm_m2": 0.488, "conductance_per_fOhm_m2": 1.09, "perfect_crystal's_ballistic_conductance_per_fOhm_m2": 2.33, "percent_of_channels_reflected": 53.2, "program's_estimate_of_the_k_sum's_error_in_the_conductance_percent": 0.8}}, "clean_boundary's_specific_resistance_fOhm_m2": {"r²SCAN": 0.503, "PBEsol": 0.507, "LAK": 0.495}, "added_resistance_fOhm_m2": {"r²SCAN": -0.008, "PBEsol": -0.009, "LAK": -0.007}, "added_as_percent_of_the_clean": {"r²SCAN": -2, "PBEsol": -2, "LAK": -1}, "agreement": "The change is within our margin of 3% in every method.", "in_r²SCAN": {"guest's_neighbours_within_1.25_times_its_shortest_bonds_A": {"Rh": [2.14, 2.15, 2.2, 2.23, 2.23, 2.25, 2.5, 2.63, 2.66]}, "widening_over_the_clean_boundary_A": 0.05, "grains'_slide_from_the_start_A": 0.03, "largest_change_in_a_distance_under_3.5_A_from_the_start_A": 0.02, "guest's_Bader_charge_e": 0.13}, "notes_on_the_results": {"doubts": ["In r²SCAN and PBEsol and LAK this cell or the clean one lacks the second, refined self-consistent run, so their difference is less sure."]}}, {"guests_per_nm2": 3.7, "guests'_spacing_along_their_rows_and_between_those_A": [4.7, 5.8], "doubts": ["Some of these results are doubtful; see the notes after them."], "results": {"r²SCAN": {"specific_resistance_fOhm_m2": 0.48, "conductance_per_fOhm_m2": 1.096, "perfect_crystal's_ballistic_conductance_per_fOhm_m2": 2.31, "percent_of_channels_reflected": 52.6, "program's_estimate_of_the_k_sum's_error_in_the_conductance_percent": 0.9}, "PBEsol": {"specific_resistance_fOhm_m2": 0.482, "conductance_per_fOhm_m2": 1.089, "perfect_crystal's_ballistic_conductance_per_fOhm_m2": 2.29, "percent_of_channels_reflected": 52.5, "program's_estimate_of_the_k_sum's_error_in_the_conductance_percent": 0.8}, "LAK": {"specific_resistance_fOhm_m2": 0.476, "conductance_per_fOhm_m2": 1.103, "perfect_crystal's_ballistic_conductance_per_fOhm_m2": 2.33, "percent_of_channels_reflected": 52.6, "program's_estimate_of_the_k_sum's_error_in_the_conductance_percent": 0.8}}, "clean_boundary's_specific_resistance_fOhm_m2": {"r²SCAN": 0.503, "PBEsol": 0.507, "LAK": 0.495}, "added_resistance_fOhm_m2": {"r²SCAN": -0.023, "PBEsol": -0.025, "LAK": -0.018}, "added_as_percent_of_the_clean": {"r²SCAN": -5, "PBEsol": -5, "LAK": -4}, "agreement": "All 3 methods with a value have it lower the resistance, by 4% to 5%.", "in_r²SCAN": {"guest's_neighbours_within_1.25_times_its_shortest_bonds_A": {"Rh": [2.16, 2.17, 2.2, 2.24, 2.25, 2.26, 2.47, 2.57, 2.69]}, "widening_over_the_clean_boundary_A": 0.13, "grains'_slide_from_the_start_A": 0.12, "largest_change_in_a_distance_under_3.5_A_from_the_start_A": 0.12, "guest's_Bader_charge_e": 0.12}, "notes_on_the_results": {"doubts": ["In r²SCAN and PBEsol and LAK this cell or the clean one lacks the second, refined self-consistent run, so their difference is less sure."]}}], "the_boundary": {"about": "In r²SCAN, for the clean boundary in the periodic bicrystal. A bond joins atoms within 3.24 Å. An atom is disturbed if its neighbours lie, as a root mean square, over a tenth of the shortest bond from their places in either grain.", "lattice_constants_A": [3.801, 3.801, 3.801], "energy_J_m2": 1.349, "excess_volume_A3_per_A2": 0.25, "repeat's_area_A2": 27.0, "the_boundary's_plane_is": "a glide plane", "disturbed_atoms_per_nm2": 37.0, "net_bonds_missing_per_nm2": 22.2, "shortest_distances_A": {"bicrystal": {"Rh–Rh": 2.48}, "bulk": {"Rh–Rh": 2.69}}}, "structure_at_3.7_guests_per_nm2": {"guest's_place_among_the_atoms_between_counted_from_0": 18, "repeat_in_the_plane_A": [[4.3886, 4.1051, 0.0], [-2.1943, 4.1051, 0.0]], "lower_crystal": {"fills_the_heights_below_A": 3.174, "vectors_A": [[-2.1943, 4.1051, 0.0], [-4.3886, -4.1051, 0.0], [0.0, -2.639, 0.5079]], "atoms_A": [["Rh", 0.556, 3.373, 5.968]]}, "atoms_between_A": [["Rh", 0.554, 4.256, 3.423], ["Rh", 0.548, 1.614, 3.94], ["Rh", -1.643, 3.085, 4.442], ["Rh", 2.746, 4.548, 4.96], ["Rh", 0.552, 6.016, 5.459], ["Rh", 0.552, 3.376, 5.955], ["Rh", 0.561, 0.742, 6.482], ["Rh", 2.752, 6.313, 6.979], ["Rh", 2.75, 3.665, 7.485], ["Rh", 0.555, 5.126, 7.992], ["Rh", 0.547, 2.486, 8.514], ["Rh", -1.631, 3.958, 9.027], ["Rh", 2.752, 5.418, 9.489], ["Rh", 2.756, 2.765, 10.013], ["Rh", 0.588, 4.265, 10.537], ["Rh", 0.628, 1.649, 11.105], ["Rh", 2.695, 7.079, 11.585], ["Rh", 2.811, 4.509, 11.936], ["B", -0.355, 1.967, 13.006], ["Rh", -0.338, 4.537, 13.045], ["Rh", 1.643, 2.917, 13.419], ["Rh", 1.761, 5.813, 13.927], ["Rh", 3.968, 4.307, 14.381], ["Rh", -0.447, 2.796, 15.004], ["Rh", -0.401, 5.439, 15.519], ["Rh", 1.785, 3.988, 15.972], ["Rh", 1.769, 6.619, 16.507], ["Rh", -0.423, 1.047, 17.009], ["Rh", -0.433, 3.701, 17.55], ["Rh", 1.761, 2.236, 18.026], ["Rh", 1.768, 4.869, 18.531], ["Rh", 1.761, 7.511, 19.052], ["Rh", -0.436, 1.938, 19.554], ["Rh", -0.435, 4.581, 20.065], ["Rh", 1.761, 3.117, 20.563], ["Rh", 1.757, 5.748, 21.073], ["Rh", 3.955, 4.285, 21.59]], "upper_crystal": {"fills_the_heights_above_A": 21.837, "vectors_A": [[2.1943, -4.1051, 0.0], [4.3886, 4.1051, 0.0], [0.0, 2.639, 0.5079]], "atoms_A": [["Rh", 1.763, 7.506, 19.044]]}}, "run_times": ["r²SCAN relaxation between two leads, in our DFT code (64 atoms): 12 s on one H200.", "r²SCAN relaxation of a bicrystal and its third vector, in our DFT code, 2 runs (144 to 145 atoms): 113 to 415 s each on 32 vCPUs (AMD EPYC 9755, Intel Xeon).", "r²SCAN relaxation between two leads, in our DFT code, 2 runs (65 to 193 atoms): 131 to 1,333 s each on 32 vCPUs (AMD EPYC 9755, Intel Xeon).", "r²SCAN transmission in our DFT code, 2 runs (96 to 289 atoms): 62 to 380 s each on one H100.", "PBEsol transmission in our DFT code (289 atoms): 349 s on one H100.", "LAK transmission in our DFT code (289 atoms): 468 s on one H100.", "PBEsol transmission in our DFT code, 2 runs (96 to 97 atoms): 1,004 to 1,069 s each on 32 vCPUs (Intel Xeon).", "LAK transmission in our DFT code, 2 runs (96 to 97 atoms): 832 to 1,037 s each on 32 vCPUs (AMD EPYC, Intel Xeon).", "r²SCAN relaxation of a bicrystal and its third vector, in our DFT code, 2 runs (48 to 49 atoms): 108 to 117 s each on 16 vCPUs (Intel Xeon, Intel Xeon 6975P-C).", "r²SCAN transmission in our DFT code (97 atoms): 617 s on 32 vCPUs (AMD EPYC)."]}